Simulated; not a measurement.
{"formula": "MgSi2", "space_group": "R-3m", "property": "band gap", "method": {"name": "HSE06, without phonons or spin–orbit coupling", "program": "dft", "known_error": "In our tests HSE06 closed several narrow gaps, of up to 0.3 eV, and an optical one of 0.75 eV. A zero can also be false where the real crystal has a lower symmetry."}, "caution": "The crystal's structure or ground state is in some doubt; see the notes after the results.", "structure": {"cell": {"a": 3.733, "c": 14.282}, "sites": [["Mg", "3a", 0, 0, 0], ["Si", "6c", 0, 0, 0.2018]], "relaxed_in": "r²SCAN", "starting_structure": "a calculated one from the Alexandria database"}, "values": {"band_gap_eV": 0.0}, "ground_state": {"method": "r²SCAN", "program": "dft", "energy_above_hull_meV_per_atom": 133, "band_gap_eV": 0.0, "magnetic_order": "none"}, "notes_on_the_results": {"notes": ["The remaining notes are on the crystal's structure and ground state.", "Learned potentials relaxed some other structures of this formula and put them higher, and DFT didn't calculate them, so one may still be lower."]}, "run_times": {"this_property": ["HSE06 single point with band energies (3 atoms, 245 k-points, bands at 3 k-points): 16 s on 16 vCPUs (AMD EPYC)."]}}